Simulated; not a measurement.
{"series": "Ions by the loss of Me from BMe₃₋ₙ(NMe2)ₙ, in the gas", "what_changes": "the number of Me ligands that NMe2 replaces, n", "about": "These values are gathered from the members' own records, and the series may have further members that aren't given here. A pair of members is compared in the methods that have both. The methods disagree on it if two put it in opposite orders, each by more than any stated margin, and it's otherwise too close to tell if one is within that margin. Signs are counted likewise. A percentage is null where the mean size is within the margin. Agreement between methods doesn't show that they're right.", "quantities": [{"quantity": "the threshold at 0 K of dissociative attachment, with the electron on what is lost, in eV", "methods_and_checks": ["A threshold is the least energy that an electron has to bring for the parts at rest, with no barrier or resonance calculated, and a negative one means that the step gives out energy. Single points in PySCF, in a triple-zeta basis with diffuse functions (quadruple zeta for CCSD(T)), on ωB97X-D3(BJ) structures, with a shared spin–orbit shift and, unless the value is vertical, zero-point energy. A member may never have been made. Each ion has the lowest form that any start reached. Other isomers weren't searched for, and may lie lower. Thresholds of attachment aren't checked against measurements."], "members": [{"member": "e⁻ + BMe3 → BMe2 + CH3⁻", "ωB97M-V": 4.43, "PBE0-D3(BJ)": 4.37, "r²SCAN-D4": 4.2, "B2GP-PLYP-D3(BJ)": 4.37, "CCSD(T)": 4.35}, {"member": "e⁻ + BMe2(NMe2) → BMe(NMe2) + CH3⁻", "ωB97M-V": 4.36, "PBE0-D3(BJ)": 4.28, "r²SCAN-D4": 4.1, "B2GP-PLYP-D3(BJ)": 4.28, "CCSD(T)": 4.27}, {"member": "e⁻ + BMe(NMe2)2 → B(NMe2)2 + CH3⁻", "ωB97M-V": 4.32, "PBE0-D3(BJ)": 4.2, "r²SCAN-D4": 4.04, "B2GP-PLYP-D3(BJ)": 4.22, "CCSD(T)": 4.21}], "agreement": {"margin": 0.05, "all methods": {"on_each_member's_sign": {"agree": 3, "disagree": 0}, "on_each_pair's_order": {"agree": 2, "disagree": 0, "too_close_to_tell": 1}}, "PBE0-D3(BJ) against ωB97M-V": {"on_each_member's_sign": {"agree": 3, "disagree": 0}, "on_each_pair's_order": {"agree": 2, "disagree": 0, "too_close_to_tell": 1}, "mean_difference": -0.0867, "mean_absolute_difference_as_percent_of_the_mean_size": 2.0, "mean_absolute_difference_in_changes_between_members_as_percent_of_their_mean_size": 54.5}, "r²SCAN-D4 against ωB97M-V": {"on_each_member's_sign": {"agree": 3, "disagree": 0}, "on_each_pair's_order": {"agree": 2, "disagree": 0, "too_close_to_tell": 1}, "mean_difference": -0.257, "mean_absolute_difference_as_percent_of_the_mean_size": 5.9, "mean_absolute_difference_in_changes_between_members_as_percent_of_their_mean_size": 45.5}, "B2GP-PLYP-D3(BJ) against ωB97M-V": {"on_each_member's_sign": {"agree": 3, "disagree": 0}, "on_each_pair's_order": {"agree": 2, "disagree": 0, "too_close_to_tell": 1}, "mean_difference": -0.08, "mean_absolute_difference_as_percent_of_the_mean_size": 1.8, "mean_absolute_difference_in_changes_between_members_as_percent_of_their_mean_size": 36.4}, "CCSD(T) against ωB97M-V": {"on_each_member's_sign": {"agree": 3, "disagree": 0}, "on_each_pair's_order": {"agree": 2, "disagree": 0, "too_close_to_tell": 1}, "mean_difference": -0.0933, "mean_absolute_difference_as_percent_of_the_mean_size": 2.1, "mean_absolute_difference_in_changes_between_members_as_percent_of_their_mean_size": 27.3}}}, {"quantity": "the threshold at 0 K of dissociative ionisation, in eV", "methods_and_checks": ["A threshold is the least energy that an electron has to bring for the parts at rest, with no barrier or resonance calculated, and a negative one means that the step gives out energy. Single points in PySCF, in a triple-zeta basis with diffuse functions (quadruple zeta for CCSD(T)), on ωB97X-D3(BJ) structures, with a shared spin–orbit shift and, unless the value is vertical, zero-point energy. A member may never have been made. Each ion has the lowest form that any start reached. Other isomers weren't searched for, and may lie lower. The check that follows covers only the members that are marked as within it. On 16 measured thresholds of dissociative ionisation (of halomethanes, three hydrides and three carbonyls), ωB97M-V is off by a mean of 0.25 eV (2.1%), which passes the limit of 3% that was set beforehand, as do its trends."], "members": [{"member": "e⁻ + BMe3 → BMe2⁺ + CH3 + 2 e⁻", "ωB97M-V": 10.35, "PBE0-D3(BJ)": 10.37, "r²SCAN-D4": 10.18, "B2GP-PLYP-D3(BJ)": 10.31, "CCSD(T)": 10.47}, {"member": "e⁻ + BMe2(NMe2) → BMe(NMe2)⁺ + CH3 + 2 e⁻", "ωB97M-V": 9.94, "PBE0-D3(BJ)": 9.94, "r²SCAN-D4": 9.77, "B2GP-PLYP-D3(BJ)": 9.84, "CCSD(T)": 10.02}, {"member": "e⁻ + BMe(NMe2)2 → B(NMe2)2⁺ + CH3 + 2 e⁻", "ωB97M-V": 9.18, "PBE0-D3(BJ)": 9.15, "r²SCAN-D4": 9.0, "B2GP-PLYP-D3(BJ)": 9.02, "CCSD(T)": 9.2}], "agreement": {"margin": 0.05, "all methods": {"on_each_member's_sign": {"agree": 3, "disagree": 0}, "on_each_pair's_order": {"agree": 3, "disagree": 0}}, "PBE0-D3(BJ) against ωB97M-V": {"on_each_member's_sign": {"agree": 3, "disagree": 0}, "on_each_pair's_order": {"agree": 3, "disagree": 0}, "mean_difference": -0.00333, "mean_absolute_difference_as_percent_of_the_mean_size": 0.2, "mean_absolute_difference_in_changes_between_members_as_percent_of_their_mean_size": 4.3}, "r²SCAN-D4 against ωB97M-V": {"on_each_member's_sign": {"agree": 3, "disagree": 0}, "on_each_pair's_order": {"agree": 3, "disagree": 0}, "mean_difference": -0.173, "mean_absolute_difference_as_percent_of_the_mean_size": 1.8, "mean_absolute_difference_in_changes_between_members_as_percent_of_their_mean_size": 0.9}, "B2GP-PLYP-D3(BJ) against ωB97M-V": {"on_each_member's_sign": {"agree": 3, "disagree": 0}, "on_each_pair's_order": {"agree": 3, "disagree": 0}, "mean_difference": -0.1, "mean_absolute_difference_as_percent_of_the_mean_size": 1.0, "mean_absolute_difference_in_changes_between_members_as_percent_of_their_mean_size": 10.3}, "CCSD(T) against ωB97M-V": {"on_each_member's_sign": {"agree": 3, "disagree": 0}, "on_each_pair's_order": {"agree": 3, "disagree": 0}, "mean_difference": 0.0733, "mean_absolute_difference_as_percent_of_the_mean_size": 0.7, "mean_absolute_difference_in_changes_between_members_as_percent_of_their_mean_size": 8.5}}}, {"quantity": "the threshold at 0 K of dissociative attachment, with the electron on what remains, in eV", "methods_and_checks": ["A threshold is the least energy that an electron has to bring for the parts at rest, with no barrier or resonance calculated, and a negative one means that the step gives out energy. Single points in PySCF, in a triple-zeta basis with diffuse functions (quadruple zeta for CCSD(T)), on ωB97X-D3(BJ) structures, with a shared spin–orbit shift and, unless the value is vertical, zero-point energy. A member may never have been made. Each ion has the lowest form that any start reached. Other isomers weren't searched for, and may lie lower. Thresholds of attachment aren't checked against measurements."], "members": [{"member": "e⁻ + BMe3 → BMe2⁻ + CH3", "ωB97M-V": 4.43, "PBE0-D3(BJ)": 4.41, "r²SCAN-D4": 4.23, "B2GP-PLYP-D3(BJ)": 4.36, "CCSD(T)": 4.24}, {"member": "e⁻ + BMe2(NMe2) → BMe(NMe2)⁻ + CH3", "ωB97M-V": 4.49, "PBE0-D3(BJ)": 4.45, "r²SCAN-D4": 4.25, "B2GP-PLYP-D3(BJ)": 4.43, "CCSD(T)": 4.33}, {"member": "e⁻ + BMe(NMe2)2 → B(NMe2)2⁻ + CH3", "ωB97M-V": 4.38, "PBE0-D3(BJ)": 4.36, "r²SCAN-D4": 4.14, "B2GP-PLYP-D3(BJ)": 4.34, "CCSD(T)": 4.26}], "agreement": {"margin": 0.05, "all methods": {"on_each_member's_sign": {"agree": 3, "disagree": 0}, "on_each_pair's_order": {"agree": 1, "disagree": 0, "too_close_to_tell": 2}}, "PBE0-D3(BJ) against ωB97M-V": {"on_each_member's_sign": {"agree": 3, "disagree": 0}, "on_each_pair's_order": {"agree": 1, "disagree": 0, "too_close_to_tell": 2}, "mean_difference": -0.0267, "mean_absolute_difference_as_percent_of_the_mean_size": 0.6, "mean_absolute_difference_in_changes_between_members_as_percent_of_their_mean_size": 18.2}, "r²SCAN-D4 against ωB97M-V": {"on_each_member's_sign": {"agree": 3, "disagree": 0}, "on_each_pair's_order": {"agree": 1, "disagree": 0, "too_close_to_tell": 2}, "mean_difference": -0.227, "mean_absolute_difference_as_percent_of_the_mean_size": 5.1, "mean_absolute_difference_in_changes_between_members_as_percent_of_their_mean_size": 36.4}, "B2GP-PLYP-D3(BJ) against ωB97M-V": {"on_each_member's_sign": {"agree": 3, "disagree": 0}, "on_each_pair's_order": {"agree": 2, "disagree": 0, "too_close_to_tell": 1}, "mean_difference": -0.0567, "mean_absolute_difference_as_percent_of_the_mean_size": 1.3, "mean_absolute_difference_in_changes_between_members_as_percent_of_their_mean_size": 27.3}, "CCSD(T) against ωB97M-V": {"on_each_member's_sign": {"agree": 3, "disagree": 0}, "on_each_pair's_order": {"agree": 2, "disagree": 0, "too_close_to_tell": 1}, "mean_difference": -0.157, "mean_absolute_difference_as_percent_of_the_mean_size": 3.5, "mean_absolute_difference_in_changes_between_members_as_percent_of_their_mean_size": 63.6}}}]}